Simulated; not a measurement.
{"formula": "KSbF6", "space_group": "P4_2/mcm", "property": "phonon spectrum", "method": {"name": "harmonic phonons by finite displacements in r²SCAN", "program": "Our DFT code for the forces and phonopy 4.13 for the interpolation, with our own scripts for the force constants and sums", "known_error": "In our tests of r²SCAN, 11 of 136 crystals with a measured structure had an imaginary mode, and in 7 crystals whose lowest mode was at 20i to 73i cm⁻¹, VASP's lay within 9 cm⁻¹ of it."}, "notes": ["The force constants are from frozen waves at 6 distinct wavevectors, on a superlattice that is at least 10 Å across.", "The LO–TO splitting is from Born charges and ε∞ found by perturbation theory in our DFT code with r²SCAN.", "The optical frequencies at Γ are without the shift of the longitudinal modes.", "The zone's boundary is listed only where a wave doubles the cell.", "The dispersion's lines are in the reciprocal axes of the conventional cell, and run from Γ up to the wave that doubles the primitive cell. A point with * is interpolated, which is least sure for the lowest branches, and can make a real mode imaginary. At ζ = 0 the longitudinal modes have their shift for that direction.", "A negative frequency is an imaginary one.", "The values leave out spin–orbit coupling.", "The remaining notes are on the crystal's structure and ground state.", "The gap of a halide in r²SCAN is typically 25 to 35% too narrow, by our tests."], "caution": "Some of these results are doubtful; see the notes after them.", "structure": {"cell": {"a": 5.231, "c": 9.71}, "sites": [["K", "2b", 0, 0, 0.25], ["Sb", "2c", 0.5, 0.5, 0], ["F", "4i", 0.243, 0.243, 0], ["F", "8o", 0.3181, 0.3181, 0.3632]], "relaxed_in": "r²SCAN", "starting_structure": "a calculated one from the Materials Project"}, "values": {"has_imaginary_modes": true, "most_imaginary_frequency_cm-1": -28, "most_imaginary_at": "Γ", "highest_frequency_cm-1": 687, "optical_frequencies_at_gamma_cm-1": [-28, 34, 34, 36, 36, 50, 67, 86, 91, 91, 123, 136, 136, 143, 143, 158, 170, 178, 195, 195, 197, 260, 260, 262, 262, 263, 265, 265, 266, 271, 277, 291, 309, 552, 553, 570, 570, 623, 623, 638, 639, 642, 651, 651, 685], "highest_longitudinal_frequency_at_gamma_cm-1": 687, "frequencies_at_zone_boundary_cm-1": {"M": [-27, -27, 36, 36, 43, 49, 50, 50, 55, 77, 91, 91, 93, 102, 140, 140, 143, 143, 153, 160, 171, 185, 187, 187, 254, 259, 260, 263, 270, 270, 282, 282, 294, 294, 294, 299, 565, 574, 574, 575, 630, 630, 637, 639, 646, 656, 658, 658], "X": [-9, 17, 21, 25, 33, 38, 46, 48, 65, 71, 82, 110, 114, 120, 120, 126, 130, 152, 156, 170, 174, 188, 190, 190, 256, 258, 263, 265, 265, 268, 268, 273, 291, 294, 296, 308, 552, 554, 570, 585, 628, 630, 638, 638, 642, 655, 662, 686], "Z": [6, 6, 18, 18, 26, 26, 46, 46, 50, 50, 89, 89, 126, 126, 135, 135, 143, 143, 169, 169, 182, 182, 195, 195, 260, 260, 261, 261, 266, 266, 274, 274, 277, 277, 306, 306, 552, 552, 570, 570, 624, 624, 638, 638, 650, 650, 686, 686], "A": [9, 9, 31, 31, 46, 46, 51, 51, 66, 66, 90, 90, 95, 95, 140, 140, 141, 141, 163, 163, 172, 172, 188, 188, 257, 257, 264, 264, 270, 270, 283, 283, 293, 293, 295, 295, 570, 570, 574, 574, 630, 630, 638, 638, 652, 652, 658, 658], "R": [19, 19, 34, 34, 39, 39, 50, 50, 57, 57, 96, 96, 117, 117, 125, 125, 135, 135, 165, 165, 179, 179, 189, 189, 260, 260, 261, 261, 267, 267, 274, 274, 293, 293, 301, 301, 553, 553, 577, 577, 630, 630, 638, 638, 653, 653, 671, 671]}, "dispersion_cm-1": {"(ζ, 0, 0)": {"ζ = 0": [-28, 0, 0, 0, 34, 36, 36, 43, 50, 67, 86, 91, 91, 123, 136, 136, 143, 158, 168, 170, 178, 195, 196, 197, 260, 262, 262, 263, 264, 265, 266, 271, 277, 290, 291, 309, 552, 553, 570, 570, 623, 631, 638, 639, 642, 651, 685, 687], "ζ = 1/4*": [8, 9, 18, 24, 32, 34, 47, 56, 57, 59, 76, 101, 102, 113, 130, 134, 139, 157, 161, 170, 176, 192, 192, 193, 257, 259, 263, 263, 265, 266, 268, 275, 283, 293, 294, 309, 552, 553, 570, 577, 628, 629, 638, 639, 642, 652, 673, 687], "ζ = 1/2": [-9, 17, 21, 25, 33, 38, 46, 48, 65, 71, 82, 110, 114, 120, 120, 126, 130, 152, 156, 170, 174, 188, 190, 190, 256, 258, 263, 265, 265, 268, 268, 273, 291, 294, 296, 308, 552, 554, 570, 585, 628, 630, 638, 638, 642, 655, 662, 686]}, "(ζ, ζ, 0)": {"ζ = 0": [-28, 0, 0, 0, 34, 36, 36, 43, 50, 67, 86, 91, 91, 123, 136, 136, 143, 158, 168, 170, 178, 195, 196, 197, 260, 262, 262, 263, 264, 265, 266, 271, 277, 290, 291, 309, 552, 553, 570, 570, 623, 631, 638, 639, 642, 651, 685, 687], "ζ = 1/4*": [-5, 16, 22, 29, 30, 40, 45, 52, 64, 65, 82, 91, 111, 115, 126, 139, 142, 144, 156, 168, 175, 189, 190, 191, 256, 258, 259, 264, 266, 267, 279, 280, 287, 291, 294, 306, 555, 559, 572, 577, 626, 636, 638, 639, 643, 654, 666, 675], "ζ = 1/2": [-27, -27, 36, 36, 43, 49, 50, 50, 55, 77, 91, 91, 93, 102, 140, 140, 143, 143, 153, 160, 171, 185, 187, 187, 254, 259, 260, 263, 270, 270, 282, 282, 294, 294, 294, 299, 565, 574, 574, 575, 630, 630, 637, 639, 646, 656, 658, 658]}, "(0, 0, ζ)": {"ζ = 0": [-28, 0, 0, 0, 34, 34, 36, 36, 50, 67, 91, 91, 123, 126, 136, 136, 143, 143, 158, 170, 178, 195, 195, 197, 260, 260, 262, 262, 263, 265, 265, 271, 277, 291, 299, 309, 552, 553, 570, 570, 623, 623, 638, 639, 651, 651, 685, 687], "ζ = 1/4*": [-20, 3, 3, 24, 24, 24, 43, 45, 45, 61, 90, 90, 124, 126, 136, 136, 143, 143, 162, 173, 176, 192, 195, 195, 260, 260, 262, 262, 266, 266, 268, 272, 276, 286, 302, 308, 552, 553, 570, 570, 623, 623, 638, 639, 650, 650, 685, 687], "ζ = 1/2": [6, 6, 18, 18, 26, 26, 46, 46, 50, 50, 89, 89, 126, 126, 135, 135, 143, 143, 169, 169, 182, 182, 195, 195, 260, 260, 261, 261, 266, 266, 274, 274, 277, 277, 306, 306, 552, 552, 570, 570, 624, 624, 638, 638, 650, 650, 686, 686]}}, "density_of_states": {"bin_width_cm-1": 40, "percent_of_modes": [9, 11, 8, 10, 11, 0, 16, 9, 0, 0, 0, 0, 0, 3, 5, 8, 7, 1], "percent_imaginary": 1.0}, "mean_frequency_cm-1": null, "zero_point_energy_meV_per_atom": null, "vibrational_entropy_J_per_K_mol_atoms": null, "isochoric_heat_capacity_J_per_K_mol_atoms": null}, "ground_state": {"method": "r²SCAN", "program": "our DFT code", "energy_above_hull_meV_per_atom": 0, "magnetic_order": "none"}, "notes_on_the_results": {"notes": ["There are imaginary modes at 3 of the 6 wavevectors that were calculated. The lowest calculated mode is 28i cm⁻¹ at Γ. It has 100% of its kinetic energy on F, and moves the atoms mostly perpendicular to c. F moves furthest. So the crystal would distort at 0 K, unless zero-point motion prevents it. Heat can make such a structure stable, which harmonic phonons can't show.", "The sums over the modes don't count as values, since they need every mode to be real. With every imaginary mode, which is 1.0% of all, taken as a real one of the same size, the sums over the zone give a mean frequency of 274 cm⁻¹, a zero-point energy of 50.9 meV per atom, and at 298 K an entropy of 31.3 and a heat capacity of 20.7 J/(K·mol of atoms). The lowest gap in the spectrum runs from 197 to 254 cm⁻¹."]}, "run_times": {"this_property": ["Our DFT code, r²SCAN single point, 11 runs (16 atoms, 64 k-points): 12 to 24 s each on 4 vCPUs (AMD EPYC), summing to 3.9 min.", "Our DFT code, r²SCAN single point, 28 runs (32 atoms, 32 k-points): 12 to 19 s each on 16 vCPUs (AMD EPYC), summing to 7.1 min.", "Our DFT code, r²SCAN DFPT permittivity and Born charges with their ground state (16 atoms, 36 k-points, further k-points of its own for the field's response): 9 s on 16 vCPUs (AMD EPYC).", "phonopy, phonon spectrum and thermal properties from given force constants (16 atoms): 2 s on 4 vCPUs (AMD EPYC).", "phonopy, phonon density of states from given force constants (16 atoms): 2 s on 4 vCPUs (AMD EPYC).", "phonopy, phonon dispersion from given force constants (16 atoms): 2 s on 4 vCPUs (AMD EPYC).", "Together these used 2.2 vCPU-hours."]}}